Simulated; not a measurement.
{"formula": "CoPdO2", "space_group": "R-3m", "property": "relaxed structure and ground state", "method": {"name": "B3LYP", "program": "dft", "in_general": "The crystal is relaxed with density functional theory in a plane-wave PAW code, using B3LYP, a hybrid functional that was fitted to molecules, with a fifth of exact exchange, with spin. DFT starts from a learned potential's guess (PET-MAD or PET-OMat) where that lies near the starting structure, and from the starting structure too where the guess goes far. A few collinear magnetic orders are tried wherever a moment survives, and the relaxation keeps the starting symmetry unless such an order lowers it. All this is at 0 K, for perfectly ordered crystals, without zero-point energy, spin–orbit coupling, a Hubbard U or long-range dispersion forces. Here r²SCAN relaxes each crystal first and searches its magnetic orders. B3LYP then relaxes it again on a coarser k-mesh, and its energy is corrected to the usual mesh by the change that r²SCAN shows between the two. In HSE06, where we tested it, that leaves an error of about 2 meV per atom in an insulator, and up to 20 in a metal. Where both functionals give a crystal no moments and a gap of over 0.15 eV, and r²SCAN shows that the coarser mesh displaces its structure, that is corrected in the same way.", "caveats": ["The hcp Co that was compared keeps the crystal's symmetry. In our tests in HSE06, a state of its d orbitals with lower symmetry lay up to 0.11 eV per atom below that, though still above fcc Co."]}, "notes": ["B3LYP began from r²SCAN's result, and ran on a coarser k-mesh. Its energy is corrected to the usual mesh by the change that r²SCAN shows between the two, which in a metal leaves it uncertain by 5 to 20 meV per atom.", "The hcp Co that was compared keeps the crystal's symmetry. In our tests in HSE06, a state of its d orbitals with lower symmetry lay up to 0.11 eV per atom below that, though still above fcc Co."], "values": {"volume_Å3_per_atom": 10.58, "density_g_per_cm3": 7.74, "formation_energy_eV_per_atom": -1.149, "band_gap_eV": 0.0, "magnetic_order": "none"}, "structure": {"cell": {"a": 2.87, "c": 17.803}, "sites": [["Co", "3a", 0, 0, 0], ["Pd", "3b", 0, 0, 0.5], ["O", "6c", 0, 0, 0.387]], "relaxed_in": "B3LYP", "starting_structure": "a calculated one from the Materials Project", "before_relaxation": {"space_group": "R-3m", "cell": {"a": 2.863, "c": 17.873}, "sites": [["Co", "3a", 0, 0, 0], ["Pd", "3b", 0, 0, 0.5], ["O", "6c", 0, 0, 0.3875]]}}, "notes_on_the_results": {"notes": ["Relaxed CoPdO₂: space group R-3m, 4 atoms in the primitive cell, 10.58 Å³ per atom, 7.74 g/cm³", "Neighbours: Co has 6 O at 1.91 Å [CoO₆ octahedron, angles 83 to 97°]. Pd has 2 O at 2.01 Å (180° apart) and 6 Pd at 2.87 Å. O has 3 Co at 1.91 Å and 1 Pd at 2.01 Å. The shortest Co–Co distance is 2.87 Å and Co–Pd 3.40 Å.", "Formation energy: −1.149 eV per atom, from ferromagnetic fcc Co (space group Fm-3m; B3LYP puts this form 191 meV per atom lower than hcp Co), fcc Pd (space group Fm-3m, ferromagnetic in the lowest state that our search found in B3LYP, unlike the real metal) and O₂ molecules.", "Magnetism: no moments. No lower state with moments came from a search in r²SCAN, or from a start with high spins in B3LYP.", "r²SCAN had relaxed the crystal to 10.23 Å³ per atom.", "Band gap (B3LYP): none, so it is a metal."]}, "run_times": {"this_calculation": ["r²SCAN single point, 15 runs: from 4 s (4 atoms, 400 k-points, spin-polarised, light settings) to 14 s (8 atoms, 200 k-points, spin-polarised, light settings) on 4 vCPUs, summing to 2.1 min.", "r²SCAN relaxation, 7 runs (4 atoms): from 6 s (1,323 k-points, spin-polarised, 6 steps) to 56 s (6,125 k-points, spin-polarised, 7 steps) on 16 vCPUs, summing to 2.4 min.", "r²SCAN relaxation (4 atoms, 800 k-points, spin-polarised, 6 steps): 16 s on 4 vCPUs (Intel Xeon).", "B3LYP single point, 4 runs (4 atoms, 675 k-points): from 53 s to 85 s (spin-polarised) on 16 vCPUs, summing to 4.8 min.", "PBEsol+U single point, 2 runs (4 atoms, 50 k-points, spin-polarised): 3 to 4 s each on 4 vCPUs (AMD EPYC).", "PBEsol+U search for the lowest filling of the orbitals (4 atoms, 50 k-points, spin-polarised, light settings): 3 s on 4 vCPUs (AMD EPYC).", "B3LYP relaxation (4 atoms, 675 k-points, 5 steps): 2.5 min on 16 vCPUs (AMD EPYC).", "Together these used 2.7 vCPU-hours."]}}